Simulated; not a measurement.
{"formula": "Zn2Mo3O8", "space_group": "P6_3mc", "property": "surface energy and band edges", "of": {"face": "(1 1 -2 0)", "termination": "O, with half a plane of O at 0.10 Å and Mo at 0.29 Å beneath it as cut"}, "method": {"name": "r²SCAN+U (U = 2.7 eV on Mo) on a slab, with HSE06 for the band edges that are marked so", "program": "dft", "known_error": "In our tests on ten faces, ionisation energies were on average 0.4 eV off in HSE06 and 0.8 in r²SCAN, and up to 1.1 and 1.7 too low (MgO), and seven faces' affinities 0.3 and 0.4 eV off on average, and up to 0.9 and 1.2; the surface energy is untested. No slab in those tests had a U."}, "notes": ["The band edges are the crystal's own, and leave out the face's states in the gap.", "The cut isn't flat, but goes round some atoms.", "The cut breaks 12.1 Mo–O (2.08 to 2.15 Å) and 8.1 Zn–O (2.03 to 2.16 Å) bonds per nm², for the two new faces together.", "With a U, the d or f electrons at a face may have several states, and no other was sought.", "The slab is bare and stoichiometric. A learned potential (PET-OMat) chose its cut and starting positions, from which r²SCAN+U relaxed it, with its middle held. A reconstruction may have been missed.", "The remaining notes are on the crystal's structure and ground state.", "In our tests on oxides, the gap in r²SCAN with a U missed measured ones by 0.5 eV on average, and was about as often too wide as too narrow.", "A U works against bonds between atoms of Mo or W, and favours moments in their place: in our tests with r²SCAN, it removed the pairs of MoO₂'s measured structure, and took the real La₂Mo₂O₇ from 9 to 67 meV per atom above the hull. This crystal has such bonds, so its energy above the hull is probably too high."], "structure": {"cell": {"a": 5.773, "c": 9.91}, "sites": [["Zn", "2b", "1/3", "2/3", 0], ["Zn", "2b", "1/3", "2/3", 0.4318], ["Mo", "6c", 0.1454, 0.8546, 0.6982], ["O", "2a", 0, 0, 0.0554], ["O", "2b", "1/3", "2/3", 0.8039], ["O", "6c", 0.1669, 0.8331, 0.3146], ["O", "6c", 0.4882, 0.5118, 0.5831]], "relaxed_in": "r²SCAN+U (U = 2.7 eV on Mo)", "starting_structure": "a measured one from the Crystallography Open Database", "slab": {"atoms": 156, "thickness_A": 17.3, "surface_cell": {"a": 9.91, "b": 10.0, "gamma": 90.0}}}, "values": {"surface_energy_J_per_m2": 1.45, "ionisation_energy_eV": 6.01, "electron_affinity_eV": 3.6, "ionisation_energy_hse06_eV": 6.29, "electron_affinity_hse06_eV": 3.37, "gap_at_face_eV": 1.64, "filled_surface_states_above_valence_top_eV": 0.77, "tensile_surface_stress_averaged_over_directions_N_per_m": -0.4, "outer_atoms_move_out_from_slab_middle_A": {"O": 0.0}}, "measured": ["Measured on Zn2Mo3O8 (P63mc): electron affinity 4.4 eV (film).", "Measured on Zn2Mo3O8 (P63mc): ionisation energy 6.3 eV (polycrystalline film, UPS).", "Measured on Zn2Mo3O8 (P63mc): ionisation energy 6.3 eV (polycrystalline film, unintentionally n-type)."], "ground_state": {"method": "r²SCAN+U", "program": "dft", "energy_above_hull_meV_per_atom": 94, "magnetic_order": "none"}, "run_times": {"this_property": ["The learned potential PET-OMat, first guess at the structure, which DFT may not use (26 atoms): 9 s on 4 vCPUs (Intel Xeon).", "The learned potential PET-OMat, screening and relaxations of candidate slabs, 4 runs: from 2.2 min (at most 128 atoms, 1 face) to 7.8 min (at most 200 atoms, 7 faces) on 16 vCPUs, summing to 19 min.", "r²SCAN+U single point, 10 runs (cell with vacuum): from 25 s (78 atoms, 6 k-points) to 2.5 min (156 atoms, 9 k-points) on 16 vCPUs (AMD EPYC), summing to 12 min.", "r²SCAN+U single point, 4 runs: from 14 s (26 atoms, 48 k-points) to 2.8 min (78 atoms, 15 k-points, cell with vacuum) on 4 vCPUs, summing to 3.8 min.", "r²SCAN+U single point (26 atoms, 700 k-points): 3 s on one H100 GPU.", "r²SCAN+U relaxation in a fixed cell, 6 runs (cell with vacuum): from 59 s (78 atoms, 6 k-points, 8 steps) to 4.1 min (130 atoms, 12 k-points, 8 steps) on 16 vCPUs, summing to 15 min.", "r²SCAN+U single point with band energies, 3 runs (cell with vacuum): from 3.4 min to 4.5 min (both of those: 130 atoms, 15 k-points, bands at 18 k-points) on 16 vCPUs (AMD EPYC), summing to 12 min.", "r²SCAN+U single point with band energies (26 atoms, 48 k-points, bands at 1 k-point): 11 s on 4 vCPUs (AMD EPYC).", "HSE06 single point with band energies (26 atoms, 48 k-points, bands at 1 k-point): 48 s on 16 vCPUs (AMD EPYC).", "HSE06 single point, 2 runs (78 atoms, 6 k-points, cell with vacuum): 72 to 78 min each on 16 vCPUs (AMD EPYC).", "HSE06 single point (104 atoms, 4 k-points, cell with vacuum): 57 min on 32 vCPUs (AMD EPYC).", "Together these used 86 vCPU-hours and 3 s of an H100.", "These runs were for 4 cuts of its faces together."]}}